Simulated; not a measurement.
{"formula": "Nb4NiSi", "space_group": "P4/mcc", "property": "surface energy and work function", "of": {"face": "(1 0 0)", "terminations": ["Ni, with Nb at 0.96 Å beneath it as cut", "Nb, with Nb at 1.13 Å and Si at 2.14 Å beneath it as cut"]}, "method": {"name": "r²SCAN on a slab", "program": "dft", "known_error": "In our r²SCAN tests, work functions were 0.2 eV too low on average and up to 0.7 (37 faces of 16 crystals), and five elements' mean surface energies within 21% of measurement; compounds' are untested."}, "notes": ["The slab has no spin, so any moment that Ni would take up at the face is left out.", "The surface stress is rough: in our test on one face of a metal, it went from 0.8 to 1.9 N/m with the mesh and the thickness.", "The cut breaks 32.5 Nb–Nb (2.80 to 3.26 Å) and 26.0 Nb–Ni (2.61 Å) bonds per nm², for the two new faces together.", "The slab's two sides differ, so its energy and stress are their means, and any pair of numbers is in the order of the terminations.", "The slab is bare and stoichiometric. A learned potential (PET-OMat) chose its cut and starting positions, from which r²SCAN relaxed it, with its middle held. A reconstruction may have been missed, and no other thickness was tried.", "The remaining notes are on the crystal's structure and ground state.", "A real form can lie above another if it is made at high pressure or temperature. DFT can also misrank two forms, as r²SCAN puts rutile above anatase, and hcp Co above bcc."], "caution": "The crystal's structure or ground state is in some doubt; see the notes after the results.", "structure": {"cell": {"a": 6.219, "c": 4.947}, "sites": [["Nb", "8m", 0.1551, 0.3364, 0], ["Ni", "2a", 0, 0, 0.25], ["Si", "2c", 0.5, 0.5, 0.25]], "relaxed_in": "r²SCAN", "starting_structure": "a calculated one from the Materials Project", "slab": {"atoms": 24, "thickness_A": 12.4, "surface_cell": {"a": 4.95, "b": 6.22, "gamma": 90.0}}}, "values": {"mean_surface_energy_J_per_m2": 2.76, "work_function_eV": [4.25, 3.83], "mean_tensile_surface_stress_averaged_over_directions_N_per_m": 3.4, "outer_atoms_move_out_from_slab_middle_A": [{"Ni": -0.1}, {"Nb": -0.17}]}, "ground_state": {"method": "r²SCAN", "program": "dft", "energy_above_hull_meV_per_atom": 50, "magnetic_order": "none"}, "notes_on_the_results": {"notes": ["Another cut of this face gives 2.74 J/m².", "The remaining notes are on the crystal's structure and ground state.", "The crystal lies 50 meV per atom above another structure of this formula, one from our own calculations in space group P4/nbm."]}, "run_times": {"this_property": ["The learned potential PET-OMat, first guess at the structure, which DFT may not use (12 atoms): 10 s on 4 vCPUs (AMD EPYC).", "The learned potential PET-OMat, screening and relaxations of candidate slabs, 4 runs (at most 112 atoms): from 36 s (1 face) to 3.9 min (13 faces) on 16 vCPUs (AMD EPYC), summing to 6.3 min.", "r²SCAN relaxation in a fixed cell, 5 runs (cell with vacuum): from 42 s (36 atoms, 36 k-points, 5 steps) to 4.0 min (72 atoms, 18 k-points, 6 steps) on 16 vCPUs (AMD EPYC), summing to 8.0 min.", "r²SCAN single point, 10 runs: from 14 s (12 atoms, 1,134 k-points) to 3.6 min (72 atoms, 45 k-points, cell with vacuum) on 16 vCPUs (AMD EPYC), summing to 9.4 min.", "Together these used 6.3 vCPU-hours.", "These runs were for 5 cuts of its faces together."]}}